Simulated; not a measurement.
{"formula": "La2Pt4ZnSb3", "space_group": "P-4m2", "property": "relaxed structure and formation energy", "method": {"name": "r²SCAN", "program": "our DFT code", "known_error": "On compounds other than oxides and halides in our tests, it missed measured formation enthalpies by 0.06 eV per atom and volumes by 1.6% on average. Its competing phases and elements may have used any of our builds. Put on one zero, their energies agreed within 0.13 meV per atom in nine of ten, but about one magnetic run in fifty ended in another state."}, "notes": ["A learned potential took the relaxation's first steps, and DFT finished it. No distortion of lower symmetry was looked for, except any that an order of spins or orbitals brings, so the crystal may be unstable against one.", "The values with spin–orbit coupling rest on a further run, with no atom moved. All the others leave it out. In our tests on six compounds, our DFT code and VASP differed by 0.01 eV per atom on average in the coupling's effect on the formation energy.", "The hull is built from a list of measured and predicted phases of these elements, in the same method. Most of those were relaxed by a learned potential and then loosely by DFT, which in a few left the potential's cell as it was.", "In our tests the cohesive energies of 22 transition metals missed by 0.4 eV per atom on average, and a compound carries its elements' errors in proportion.", "The states at the Fermi level are averaged over about 0.1 eV.", "A label such as Pt1 counts that element's sites, in the structure's order.", "Our list of phases has no other structure of this formula, so none was compared."], "values": {"formation_energy_eV_per_atom": -0.996, "energy_above_hull_meV_per_atom": 33, "cohesive_energy_eV_per_atom": 4.96, "band_gap_eV": 0.0, "states_at_fermi_level_per_eV_per_atom": 0.43, "unenhanced_sommerfeld_coefficient_mJ_per_K2_per_mol_of_atoms": 1.02, "density_g_per_cm3": 11.27, "volume_Å3_per_atom": 21.93, "magnetic_order": "none", "formation_energy_with_spin_orbit_eV_per_atom": -0.966, "band_gap_with_spin_orbit_eV": 0.0, "states_at_fermi_level_with_spin_orbit_per_eV_per_atom": 0.45, "dimensions_of_bonding": 3, "is_polar": false, "nearest_neighbours_Å": {"Pt–Sb": 2.59, "Pt–Zn": 2.61, "La–Pt": 3.44}, "neighbours": {"La": "8 Pt (4 at 3.44 and 4 at 3.53 Å), 6 Sb (4 at 3.44 and 2 at 3.52 Å) and 2 Zn at 3.52 Å [1 more Sb at 3.96 Å]", "Pt1 and Pt2": "4 Sb at 2.68 Å, 4 Pt at 3.23 Å and 4 La at 3.44 Å", "Pt3": "3 Sb (1 at 2.59 and 2 at 2.61 Å), 2 Zn at 2.61 Å and 4 La at 3.53 Å", "Zn": "4 Pt at 2.61 Å, 4 Sb at 3.23 Å and 4 La at 3.52 Å", "Sb1": "4 Pt at 2.61 Å, 4 Zn at 3.23 Å and 4 La at 3.52 Å", "Sb2": "5 Pt (1 at 2.59 and 4 at 2.68 Å) and 4 La at 3.44 Å [1 more La at 3.96 Å]"}, "lowest_mixture_of_other_formulas": [{"formula": "LaPtSb", "space_group": "P6_3mc", "share_of_atoms": 0.557, "formation_energy_eV_per_atom": -1.339, "structure_is_by_analogy": true}, {"formula": "PtZn", "space_group": "P4/mmm", "share_of_atoms": 0.186, "formation_energy_eV_per_atom": -0.632, "structure_is_from": "the Materials Project"}, {"formula": "PtSb2", "space_group": "Pa-3", "share_of_atoms": 0.171, "formation_energy_eV_per_atom": -0.53, "structure_is_from": "the Materials Project"}, {"formula": "La2Pt9Zn", "space_group": "Cmmm", "share_of_atoms": 0.086, "formation_energy_eV_per_atom": -0.873, "structure_is_by_analogy": true}], "energy_above_that_mixture_meV_per_atom": 33}, "structure": {"cell": {"a": 4.574, "c": 10.48}, "sites": [["La", "2g", 0, 0.5, 0.245], ["Pt", "1a", 0, 0, 0], ["Pt", "1b", 0.5, 0.5, 0], ["Pt", "2g", 0, 0.5, 0.6201], ["Zn", "1c", 0.5, 0.5, 0.5], ["Sb", "1d", 0, 0, 0.5], ["Sb", "2g", 0, 0.5, 0.8675]], "relaxed_in": "r²SCAN", "before_relaxation": {"source": "a calculated one from the Alexandria database", "space_group": "P-4m2", "cell": {"a": 4.581, "c": 10.614}, "sites": [["La", "2g", 0, 0.5, 0.2443], ["Pt", "1a", 0, 0, 0], ["Pt", "1b", 0.5, 0.5, 0], ["Pt", "2g", 0, 0.5, 0.6213], ["Zn", "1c", 0.5, 0.5, 0.5], ["Sb", "1d", 0, 0, 0.5], ["Sb", "2g", 0, 0.5, 0.8662]]}}, "notes_on_the_results": {"notes": ["The formation energy is relative to double hcp La, fcc Pt, hcp Zn and rhombohedral Sb.", "No lower state came from starting with parallel or opposed spins."]}, "run_times": {"relaxation_and_ground_state": ["The learned potential PET-MAD, first guess at the structure, which DFT may not use (10 atoms): 15 s on 4 vCPUs (AMD EPYC).", "Our DFT code, r²SCAN single point, 9 runs: from 15 s (10 atoms, 144 k-points, light settings) to 58 s (20 atoms, 72 k-points, spin-polarised, light settings) on 4 vCPUs (AMD EPYC), summing to 4.9 min.", "Our DFT code, r²SCAN single point, 2 runs (20 atoms, 72 k-points, spin-polarised, light settings): 23 to 26 s each on 16 vCPUs (AMD EPYC).", "Our DFT code, r²SCAN relaxation (10 atoms, 192 k-points, 5 steps): 15 s on 16 vCPUs (AMD EPYC).", "Our DFT code, r²SCAN single point with band energies (10 atoms, 196 k-points, bands at 121 k-points): 16 s on 16 vCPUs (AMD EPYC).", "Our DFT code, r²SCAN single point with density of states (10 atoms, 147 k-points, 1,176-point k-mesh for the density of states): 22 s on 16 vCPUs (AMD EPYC).", "Our DFT code, r²SCAN+SOC single point with density of states (10 atoms, 147 k-points, 1,176-point k-mesh for the density of states): 45 s on 16 vCPUs (AMD EPYC).", "Together these used 60 vCPU-minutes."]}}